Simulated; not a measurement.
{"formula": "LaAu10Bi", "space_group": "Pmmm", "property": "electric field gradients and quadrupole couplings", "method": {"name": "r²SCAN", "program": "dft", "known_error": "These runs use's own PAW data, which differ from the ground state's."}, "notes": ["Spin–orbit coupling is left out, which can move the gradients at and beside Au and Bi. In our tests it moved some heavy elements' by next to nothing, and Bi's in Bi₂Se₃ by over half."], "caution": "Some of these results are doubtful; see the notes after them.", "structure": {"cell": {"a": 4.638, "b": 5.613, "c": 9.658}, "sites": [["La", "1a", 0, 0, 0], ["Au", "1d", 0.5, 0, 0.5], ["Au", "1f", 0.5, 0.5, 0], ["Au", "2q", 0, 0, 0.3374], ["Au", "2r", 0, 0.5, 0.1727], ["Au", "4v", 0.5, 0.244, 0.2429], ["Bi", "1g", 0, 0.5, 0.5]], "relaxed_in": "r²SCAN", "starting_structure": "a calculated one from the Alexandria database"}, "values": {"sites": {"La": {"Vzz_1e21_V_per_m2": 10.1, "asymmetry": 0.14, "isotope": "139La", "quadrupole_coupling_size_MHz": 50.3, "highest_NQR_line_MHz": 10.8}, "Au1": {"Vzz_1e21_V_per_m2": -15.8, "asymmetry": 1.0, "isotope": "197Au", "quadrupole_coupling_size_MHz": 208, "highest_NQR_line_MHz": 120}, "Au2": {"Vzz_1e21_V_per_m2": 24.6, "asymmetry": 0.99, "isotope": "197Au", "quadrupole_coupling_size_MHz": 326, "highest_NQR_line_MHz": 188}, "Au3": {"Vzz_1e21_V_per_m2": -22.9, "asymmetry": 0.39, "isotope": "197Au", "quadrupole_coupling_size_MHz": 303, "highest_NQR_line_MHz": 155}, "Au4": {"Vzz_1e21_V_per_m2": -23.9, "asymmetry": 0.46, "isotope": "197Au", "quadrupole_coupling_size_MHz": 317, "highest_NQR_line_MHz": 164}, "Au5": {"Vzz_1e21_V_per_m2": -21.2, "asymmetry": 0.95, "isotope": "197Au", "quadrupole_coupling_size_MHz": 281, "highest_NQR_line_MHz": 160}, "Bi": {"Vzz_1e21_V_per_m2": -24.6, "asymmetry": 0.1, "Vzz_axis": "along a", "isotope": "209Bi", "quadrupole_coupling_size_MHz": 251, "highest_NQR_line_MHz": 41.8}}}, "ground_state": {"method": "r²SCAN", "program": "dft", "energy_above_hull_meV_per_atom": 51, "magnetic_order": "none"}, "notes_on_the_results": {"notes": ["The gradients are for atoms at rest. Vzz is the tensor's principal value of largest size. A coupling is the size of eQVzz/h, for the isotope's tabulated quadrupole moment Q (Stone, IAEA, INDC(NDS)-0833, 2021, and for Bi arXiv:2503.19488). A site's number counts its element's sites in the structure's order.", "At Bi, a coarser mesh of k-points changes the gradient by 6%.", "By Löwdin's projections in the DFT code, Bi's p orbital along the axis of Vzz holds 1.19 electrons, and the two across it 1.08 each on average. These counts move charge from anions to cations, so they compare only between sites with like neighbours, and to about 0.03 electron. In our tests an imbalance of under 0.2 electron followed the gradient poorly.", "The gradient at Au1, Au2, Au3, Au4 and Au5 is less sure than the known error says. Those of linear gold(I) were 11 to 38% too small, and those of square-planar gold(III) up to 1.9 mm/s off, most of all where the measured one is near zero.", "At La, Au1, Au2, Au3, Au4 and Au5, a coarser mesh of k-points may change the gradient by up to a quarter, or by 0.04 × 10²¹ V/m² where it is small.", "Where the asymmetry is near 1, Vzz's sign and axis say little."]}, "run_times": {"this_property": ["r²SCAN single point with electric field gradients (12 atoms, 770 k-points): 2.0 min on 4 vCPUs (Intel Xeon).", "r²SCAN single point with electric field gradients on a coarser k-mesh as a check (12 atoms, 378 k-points): 63 s on 4 vCPUs (Intel Xeon).", "r²SCAN single point (12 atoms, 378 k-points): 36 s on 16 vCPUs (Intel Xeon).", "Together these used 22 vCPU-minutes."]}}